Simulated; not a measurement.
{"formula": "RuSiP3O11", "space_group": "R-3c", "property": "vacancy", "of": {"defect": "Si vacancy", "charge": 0}, "method": {"name": "r²SCAN supercell, relaxed in a fixed cell", "program": "dft", "known_error": "In 25 pure metals the vacancy's energy was 0.3 eV from the measured one on average and up to 1.1 eV off, and five vacancies other than O's in compounds with a gap were 0.2 to 1.1 eV too low; no alloy or metallic compound was checked, and of magnetic compounds only two oxides, whose O vacancies were 0.3 and 0.9 eV too high."}, "notes": ["It is in an antiferromagnetic supercell of 192 atoms that repeats every 14.0 Å.", "In the compound the chemical potential of Si is at most its element's, and wherever it is lower, the vacancy costs less by as much.", "Only the neutral defect was calculated, though in a crystal with a gap a charged one may cost less.", "The remaining notes are on the crystal's structure and ground state.", "r²SCAN can choose the wrong magnetic order, or give one to a crystal that really has none."], "caution": "Some of these results are doubtful; see the notes after them.", "structure": {"cell": {"a": 8.275, "c": 39.4}, "sites": [["Ru", "12c", 0, 0, 0.1588], ["Si", "12c", 0, 0, 0.04], ["P", "36f", 0.0012, 0.2956, 0.2865], ["O", "6b", 0, 0, 0], ["O", "18e", 0.2104, 0, 0.25], ["O", "36f", 0.0484, 0.2048, 0.5532], ["O", "36f", 0.0884, 0.2241, 0.8727], ["O", "36f", 0.096, 0.2315, 0.1891]], "relaxed_in": "r²SCAN", "starting_structure": "a calculated one from the Materials Project"}, "values": {"formation_energy_with_its_atom_put_in_its_element_eV": 10.84, "the_same_with_no_atom_moved_eV": 14.08, "element_as": "Si (space group Fd-3m)", "change_of_net_moment_muB": 2.1}, "ground_state": {"method": "r²SCAN", "program": "dft", "energy_above_hull_meV_per_atom": 19, "magnetic_order": "antiferromagnetic", "kind_of_order_is_decided_in_this_method": false}, "notes_on_the_results": {"notes": ["Relaxing moves the nearest atoms: 4 O by 0.06 to 0.93 Å outwards. That counts only the distance from the site, and the whole move is up to 1.53 Å. The distances that shorten by 0.4 Å or more, to under 3.6 Å, are 1 O–P from 3.47 to 1.74 Å, 1 P–Si from 2.95 to 2.41 Å, 1 O–P from 3.05 to 2.64 Å, 1 O–Ru from 4.79 to 3.47 Å, 1 O–O from 3.25 to 2.40 Å, 1 O–O from 4.31 to 2.54 Å and 9 more, which may include new bonds. One further O atom moves by 0.7 Å.", "The crystal's gap in r²SCAN is 0.73 eV, and the vacancy leaves 6.0 empty states in it, about 0.2 eV above the valence band (from 0.0 to 0.5 eV in this cell). Further empty levels lie down to about 0.1 eV under the conduction band.", "Many real oxides, nitrides and halides trap a hole on one or two anions beside a cation's vacancy, and a functional without exact exchange tends to spread it. So such a vacancy's empty levels may lie much deeper in the gap, and nothing here shows that it is a shallow acceptor.", "A learned potential (PET-OMat) gave DFT its first guess. It also pushed the atoms around this vacancy to look for other minima, and the lowest that it reached in that way led DFT to the form that counts. Such a search can miss a still lower one. Five further starting structures for DFT had a new bond or two between the vacancy's anions, or one anion moved into the empty site. Those gave no clearly lower form. Also relaxed: the same site from its first guess, 0.15 eV higher (its largest move is O's 0.43 Å); the same site from a starting structure with bonded anions, 0.47 eV higher (its largest move is O's 1.06 Å and its shortest new contact is O–O at 1.45 Å); the same site from a starting structure with an anion in the empty site, 0.50 eV higher (its largest move is O's 1.05 Å and its shortest new contact is O–O at 1.45 Å).", "The remaining notes are on the crystal's structure and ground state.", "The magnetic order is undecided, since the lowest states are too close to rank with confidence.", "Without a U, the gap in r²SCAN of a compound with moments on an open d shell can be several times too narrow.", "The ground state leaves out spin–orbit coupling, which is strong on Ru, and can change or remove the moments, and with them the order and any gap."]}, "run_times": {"this_property": ["Choice of a supercell: 1 s on 16 vCPUs (Intel Xeon).", "The learned potential PET-OMat, relaxations of a supercell with a vacancy (191 atoms, 1 defect position): 6.4 min on 16 vCPUs (AMD EPYC).", "r²SCAN relaxation in a fixed cell, 9 runs (5 k-points, spin-polarised): from 3.4 min (192 atoms, 8 steps) to 17 min (191 atoms, 20 steps) on 16 vCPUs, summing to 75 min.", "r²SCAN single point, 12 runs (spin-polarised): from 25 s (64 atoms, 15 k-points) to 16 min (191 atoms, 3×3×3 k-mesh) on 16 vCPUs, summing to 53 min.", "Together these used 36 vCPU-hours.", "Its runs, timed or not, include those on the perfect crystal, but not any shared ones behind its element's energy."]}}